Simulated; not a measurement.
{"property": "core-level binding energies and their shifts (XPS)", "surface": "bare Cu(100)", "species": "SiH4 (silane), after a reaction on the surface. It is split into SiH2 (bonded to the surface's Cu) and 2 × H (bonded to the surface's Cu). Within the adsorbate 2 Si–H bonds opened.", "structure_from": "r²SCAN+rVV10 in our DFT code relaxed it, after a search with a learned potential. That search was for the whole adsorbate and met this product on the way, so other products may lie lower, and the barrier to it wasn't calculated. In that functional it lies at -0.91 eV from the clean slab and the free adsorbate.", "series": ["Core levels of the products of the adsorption of the hydrides of Si, P, S and Cl on bare Cu(100), changing the element", "Core levels of the products of the adsorption of the chlorosilanes on bare Cu(100), changing the number of Cl", "Core levels of the products of the adsorption of the methylsilanes on bare Cu(100), changing the number of methyl groups", "Core levels of the products of the adsorption of the dimethylaminosilanes on bare Cu(100), changing the number of amino groups", "Core levels of the products of the adsorption of the compounds SiX4 on bare Cu(100), changing the ligands", "Core levels of the products of the adsorption of the compounds MH4 on bare Cu(100), changing the central atom M", "Core levels of the products of the adsorption of SiH4 on bare Cu, changing the face"], "slab": "The slab was cut from the bulk crystal, with 4 atomic layers. The lowest 2 are held at the bulk's places. Here its cell has 64 Cu, Si and 4 H in all, on 1.01 nm², which makes 0.99 of the added species per nm².", "definition": "A binding energy is the energy that takes one electron out of that atom's core shell, with the other electrons relaxed and the nuclei held, as in the main line of an X-ray photoelectron spectrum (XPS). It counts from the Fermi level. For a shift from a gas, the clean face's work function is added. A shift is this line less the other, so that a positive one is a higher binding energy. Its initial-state part is the change in the depth of the shell's Kohn–Sham level without a hole, and its final-state part is the rest, which is negative where the hole is better screened. Satellites, multiplets and vibrations are left out.", "method": "Plane-wave PAW DFT in VASP 6.6.1, in r²SCAN, RPBE and PBEsol, all on that one structure, with a cutoff of 450 eV, real-space projectors, Gaussian smearing of 0.15 eV, a shifted 4×4 mesh, and the Coulomb kernel cut off across the vacuum. The PAW files are Cu, Si_GW and H. Each energy is the difference of two self-consistent total energies, with and without the hole (ΔSCF). The hole is spherical and has no spin, and the rest of the core is frozen. The runs have no spin. The electron goes to the Fermi level. Our own classical correction, for a charge and its mirror image with the calculated dipole, takes out the repulsion of the hole's periodic images. Charges are Bader's, from critic2, and count the hole's own. They're only a rough guide to a shift, since a hole makes its atom's basin swell, and the border between two atoms of one element moves easily. So a species' gain of Bader electrons overstates what the hole draws from the slab, most of all where its atom is bonded to the surface. A bond here is a distance within about 0.4 Å of the sum of two covalent radii. For H that is 0.3 Å, so a line's fragment may be named without an H that bridges to the surface.", "scale": "The calculation gives only differences, so each functional is made to match one measured line of each element, which no shift depends on: Si 2p3/2 at 107.1 eV in SiH4 gas (our estimate from the 107.3 eV that Ozaki et al., 2016 give for Si 2p, which we take for the doublet's centre); Cu 2p3/2 at 932.7 eV from the Fermi level in copper (as given by the X-Ray Data Booklet).", "known_errors": "Our lab check was on faces of metals, clean and with atoms or small molecules. r²SCAN missed 19 measured shifts of the substrate's own top atoms by 0.07 eV on average, or 20% of their mean size (RPBE by 0.06 eV and PBEsol by 0.06 eV), and by 0.1 at most, and had the right sign in 15 of the 15 of 0.2 eV or more. It missed 34 binding energies by 0.20 eV on average, or 0.05% (RPBE by 0.26 eV and PBEsol by 0.27 eV), and by 0.7 at most. In a change of those from one species or surface to another it missed by 0.29 eV, or 23% of the changes' mean size. That met our own marks. It had no case like this one, with such a species on this sort of substrate, so these values' errors may be larger. On the molecules by which we chose the PAW files, r²SCAN's shifts differed on average from those of all-electron PySCF, whose whole core relaxes, by 0.18 eV for Si (7%; 6 molecules; 0.11 eV in the final-state part alone) and 0.09 eV for Cu (16%; 3 molecules; 0.10 eV in the final-state part alone). In tests on Al, Cu or Ru, a line moved by 0.02 eV on average and 0.07 at most with the holes twice as far apart, at the same coverage (6 holes, in PBEsol); by 0.01 eV on average and 0.02 at most with a finer k-mesh (6 holes, in PBEsol); by 0.04 eV on average and 0.14 at most with a cutoff of 600 eV and exact projectors (6 holes, in r²SCAN). At the top of a tall species the holes' distance moved one by 0.11 eV. No thicker slab of a metal was tested. No shift of a surface species from a free molecule was checked against measurements, and such a one also has the error of the face's vacuum level. The lines are for this coverage, and include the field of the species in the other cells. In three PBEsol tests outside metals, a quarter of the coverage moved a line by 0.14 to 0.37 eV, or 14 to 27% of the species' change to the vacuum level. A line also depends on its structure: bonds 0.02 Å shorter moved one molecule's Hf 4f by 0.22 eV.", "substrate": {"about": "Its own lines are of a hole in a supercell of 64 atoms of the bulk crystal, at the slab's calculated lattice. The scales' crystals have lattices of their own, so even a pure metal's line can differ a little from the one that sets its scale.", "binding_energy_eV": {"Cu 2p3/2": {"r²SCAN": 932.8, "RPBE": 932.81, "PBEsol": 932.81}}, "clean_face's_work_function_eV": {"r²SCAN": 4.59, "RPBE": 4.37, "PBEsol": 4.68}, "work_function_with_the_species_in_r²SCAN_eV": 4.59}, "lines": [{"line": "Si 2p3/2", "atom": "Si1", "which_is": "Si in SiH2, bonded to 2 H, and to 4 Cu of the surface", "atoms_like_it_with_itself": 1, "bond_lengths_ang": {"H": [1.48, 1.61], "surface Cu": [2.38, 2.38, 2.41, 2.46]}, "height_over_the_clean_face's_outermost_heavy_atom_ang": 1.6, "binding_energy_eV": {"r²SCAN": 100.04, "RPBE": 100.09, "PBEsol": 100.11}, "shifts": [{"from": "free SiH4's Si bonded to 4 H", "eV": {"r²SCAN": -2.47, "RPBE": -2.64, "PBEsol": -2.31}, "initial-state_part_in_r²SCAN_eV": 1.26, "final-state_part_in_r²SCAN_eV": -3.73}], "in_r²SCAN": {"bader_charge_without_and_with_the_hole_e": [1.77, 0.69], "species'_gain_of_bader_electrons_with_the_hole": 1.42, "correction_for_the_hole's_images_already_included_eV": -0.01}}, {"line": "Cu 2p3/2", "atom": "Cu2", "which_is": "surface Cu bonded to H and 8 Cu, and to Si of the species", "atoms_like_it_with_itself": 1, "bond_lengths_ang": {"H": [1.67], "Cu": "2.45 to 2.68", "species Si": [2.41]}, "height_over_the_clean_face's_outermost_heavy_atom_ang": 0.1, "binding_energy_eV": {"r²SCAN": 932.93, "RPBE": 932.94, "PBEsol": 932.95}, "shifts": [{"from": "the substrate's own line", "eV": {"r²SCAN": 0.13, "RPBE": 0.13, "PBEsol": 0.14}, "initial-state_part_in_r²SCAN_eV": 0.02, "final-state_part_in_r²SCAN_eV": 0.11}], "in_r²SCAN": {"bader_charge_without_and_with_the_hole_e": [0.08, 0.57], "correction_for_the_hole's_images_already_included_eV": 0.0}}, {"line": "Cu 2p3/2", "atom": "Cu3", "which_is": "surface Cu bonded to H and 8 Cu, and to Si of the species", "atoms_like_it_with_itself": 2, "bond_lengths_ang": {"H": [1.57], "Cu": "2.47 to 2.68", "species Si": [2.38]}, "height_over_the_clean_face's_outermost_heavy_atom_ang": 0.1, "binding_energy_eV": {"r²SCAN": 933.05, "RPBE": 933.06, "PBEsol": 933.09}, "shifts": [{"from": "the substrate's own line", "eV": {"r²SCAN": 0.25, "RPBE": 0.25, "PBEsol": 0.28}, "initial-state_part_in_r²SCAN_eV": 0.39, "final-state_part_in_r²SCAN_eV": -0.14}], "in_r²SCAN": {"bader_charge_without_and_with_the_hole_e": [0.04, 0.55], "correction_for_the_hole's_images_already_included_eV": 0.0}}, {"line": "Cu 2p3/2", "atom": "Cu4", "which_is": "surface Cu bonded to 8 Cu, and to Si of the species", "atoms_like_it_with_itself": 1, "bond_lengths_ang": {"Cu": "2.49 to 2.52", "species Si": [2.46]}, "height_over_the_clean_face's_outermost_heavy_atom_ang": 0.0, "binding_energy_eV": {"r²SCAN": 932.74, "RPBE": 932.75, "PBEsol": 932.74}, "shifts": [{"from": "the substrate's own line", "eV": {"r²SCAN": -0.06, "RPBE": -0.06, "PBEsol": -0.07}, "initial-state_part_in_r²SCAN_eV": -0.19, "final-state_part_in_r²SCAN_eV": 0.13}], "in_r²SCAN": {"bader_charge_without_and_with_the_hole_e": [-0.04, 0.44], "correction_for_the_hole's_images_already_included_eV": 0.0}}], "agreement_of_the_functionals": {"shifts_whose_sign_they_agree_on": 3, "shifts_whose_sign_they_disagree_on": 0, "other_shifts_within_0.1_eV_of_zero_in_one_or_more": 1, "their_mean_span": "0.09 eV, or 13% of the shifts' mean size"}, "clean_face's_top_atoms'_binding_energies_in_r²SCAN_eV": ["Cu bonded to 8 Cu, 0.0 Å deep: 932.43", "Cu bonded to 12 Cu, 1.7 Å deep: 932.76"], "structure": {"about": "In Å, with z along the outward normal. The atoms with lines are numbered, and the rest of the species and the slab's nearest atoms follow.", "cell_ang": [[10.07, 0.0, 0.0], [0.0, 10.07, 0.0], [0.0, 0.0, 19.0]], "atoms": ["Si1 0.00 0.00 0.00", "Cu2 -1.31 1.31 -1.55", "Cu3 -1.20 -1.37 -1.53", "Cu4 1.32 -1.32 -1.59", "H -1.14 1.14 0.11", "H 0.26 -0.26 1.44", "H -1.33 -1.22 0.03", "H 1.22 1.33 0.03", "Cu 1.37 1.20 -1.53", "Cu -2.47 2.47 -3.37", "Cu -3.77 1.22 -1.64", "Cu -1.22 3.77 -1.64", "Cu -1.21 -3.84 -1.64", "Cu 2.56 -2.56 -3.36", "Cu -2.45 -2.55 -3.35", "Cu 1.30 -3.84 -1.65", "Cu 3.84 -1.30 -1.65", "Cu 0.03 -0.03 -3.33", "Cu 0.04 -2.56 -3.38", "Cu 2.56 -0.04 -3.38", "Cu 0.05 2.46 -3.35", "Cu -2.46 -0.05 -3.35", "Cu -3.72 -1.31 -1.62", "Cu -3.72 3.72 -1.65", "Cu 3.82 -3.82 -1.63", "Cu -3.73 -3.83 -1.64", "Cu 1.31 3.72 -1.63", "Cu 1.31 -1.31 -5.16", "Cu -6.23 1.21 -1.64"]}, "run_times": ["the ground state of a slab in VASP, in PBEsol and then RPBE and then r²SCAN (69 atoms): 1,706 s on 16 vCPUs (AMD EPYC).", "a core hole of a slab in VASP, in PBEsol and then RPBE and then r²SCAN, 4 runs (69 atoms): 1,098 to 2,020 s each on 16 vCPUs (AMD EPYC)."]}